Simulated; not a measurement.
{"formula": "Rb3Dy2HoO6", "space_group": "C2/m", "property": "orbital make-up of the electronic states", "method": {"name": "r²SCAN, with Löwdin's projections of the states", "program": "our DFT code", "known_error": "In our tests on 61 crystals, our DFT code and VASP agreed within 0.05 eV on a centre and 1 point on a share nine times in ten, but another choice of orbitals often changes a share by 10 to 60% of itself, and typically moves a centre by 0.1 eV, or by 0.3 for an early metal's d and 0.7 for a metal's p."}, "notes": ["Our DFT code projects the states on free atoms' orbitals, made orthogonal by Löwdin's method, and our own script averages over energy, so counts and shares are approximate.", "A shell's centre is the mean energy of the middle 80% of its filled states, over all its element's atoms, and its marks are the means around their 10% and 90% points. Its count includes its share of the bonds, so a formally empty shell has one too.", "What a shell has below the lowest energy that is counted, as in the 2s bands of N, O and F, is left out, so its count can be short.", "Energies are from the valence-band top, and states are counted down to −12 eV, or −17 for Rb 4p. A shell may have gaps between its marks, so its centre is a mean and needn't be a level. Weight in a distant band can pull a mark far out, and the centre too.", "The shares of the highest filled and the lowest empty state are means over any states that are degenerate with them. Those within 0.3 eV can differ, since a flatter band nearby can outweigh that state.", "The d shells of Dy and Ho are wide enough to take in part of the neighbours' states, so their weight in the filled states can be too high.", "These states are calculated without spin–orbit coupling, which would split Rb 4p.", "The remaining notes are on the crystal's structure and ground state.", "Dy and Ho are calculated as trivalent, with their 4f electrons held in the core, so those moments and levels are left out. Their PAW files are pslibrary's, regenerated with an added f projector that was set by agreement with VASP.", "The gap in r²SCAN is usually too narrow, but the 4f levels that are left out, above all Pr's and Tb's, can really lie inside a wide gap, and make the real one narrower still."], "caution": "Some of these results are doubtful; see the notes after them.", "structure": {"cell": {"a": 6.011, "b": 10.411, "c": 6.807, "beta": 107.12}, "sites": [["Rb", "2a", 0, 0, 0], ["Rb", "4g", 0, 0.3334, 0], ["Dy", "4h", 0, 0.1667, 0.5], ["Ho", "2d", 0, 0.5, 0.5], ["O", "4i", 0.2267, 0, 0.6755], ["O", "8j", 0.2244, 0.3341, 0.6755]], "relaxed_in": "r²SCAN", "starting_structure": "a calculated one from the Alexandria database"}, "values": {"filled_shells": {"Rb 4p": {"electrons_per_atom": 5.9, "centre_eV": -9.99, "lower_mark_eV": -10.8, "upper_mark_eV": -9.6}, "Dy 5d": {"electrons_per_atom": 1.3, "centre_eV": -1.62, "lower_mark_eV": -2.5, "upper_mark_eV": -0.8}, "Ho 5d": {"electrons_per_atom": 1.3, "centre_eV": -1.61, "lower_mark_eV": -2.5, "upper_mark_eV": -0.8}, "O 2p": {"electrons_per_atom": 5.1, "centre_eV": -1.06, "lower_mark_eV": -2.1, "upper_mark_eV": -0.2}}, "shares_within_0.3_eV_of_the_valence_band_top_percent": {"O 2p": 95, "Dy 5d": 1, "the rest": 4}, "shares_within_0.3_eV_of_the_conduction_band_bottom_percent": {"Dy 5d": 33, "Ho 5d": 15, "O 2p": 5, "the rest": 47}, "shares_of_the_highest_filled_state_percent": {"O 2p": 98, "the rest": 2}, "shares_of_the_lowest_empty_state_percent": {"Dy 5d": 33, "Ho 5d": 15, "O 2p": 4, "the rest": 47}}, "ground_state": {"method": "r²SCAN", "program": "our DFT code", "energy_above_hull_meV_per_atom": 2, "magnetic_order_without_4f_moments": "none"}, "notes_on_the_results": {"notes": ["The highest energy at which Rb 4p holds most of the states is −9.37 eV, and the next band begins 6.55 eV above that.", "The rest of the states lies in shells that aren't named, such as most elements' outer s, or in no orbital, as between the atoms. At the conduction-band bottom it is so large that the named shells are a poor description. Most metals' empty p shells aren't projected on, so their neighbours' counts and shares take in part of that weight."]}, "run_times": {"this_property": ["Our DFT code, r²SCAN single point with density of states (12 atoms, 100 k-points, 1,089-point k-mesh for the density of states): 24 s on 16 vCPUs (Intel Xeon)."]}}